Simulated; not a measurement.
{"formula": "VAsO4", "space_group": "P2_1/c", "property": "Bader charges", "method": {"name": "r²SCAN, with Bader's analysis of the density", "program": "our DFT code", "known_error": "In our tests on over 100 crystals, our DFT code's and VASP's mean charges of an element differed by 0.01 e in the median, and by about 0.3 e at most, in perchlorates, where our DFT code's match a calculation with all the electrons."}, "notes": ["Sites are numbered by element in the order of the structure's list, and are given only where an element's atoms differ by 0.05 e or more.", "A Bader charge is not an oxidation state: in a salt it's usually smaller, and in an alloy it also counts how the atoms share the space.", "Our own script averages the atoms' charges, and gives any maximum of the density on a bond between two like atoms of a non-metal or metalloid to those atoms.", "The remaining notes are on the crystal's structure and ground state.", "r²SCAN can choose the wrong magnetic order, or give one to a crystal that really has none."], "caution": "The crystal's structure or ground state is in some doubt; see the notes after the results.", "structure": {"cell": {"a": 6.412, "b": 5.961, "c": 7.916, "beta": 113.13}, "sites": [["V", "4e", 0.1331, 0.1082, 0.2118], ["As", "4e", 0.294, 0.6013, 0.1441], ["O", "4e", 0.1134, 0.6705, 0.5701], ["O", "4e", 0.1459, 0.0534, 0.7441], ["O", "4e", 0.2879, 0.4871, 0.9496], ["O", "4e", 0.449, 0.1691, 0.2068]], "relaxed_in": "r²SCAN", "starting_structure": "a calculated one from the Materials Project"}, "values": {"mean_charges_e": {"V": 1.99, "As": 2.86, "O": -1.21}, "charges_of_unlike_sites_e": {"O1": -1.25, "O2": -1.23, "O3": -1.18, "O4": -1.19}, "mean_basin_volumes_Å3": {"V": 8.5, "As": 7.4, "O": 13.4}}, "ground_state": {"method": "r²SCAN", "program": "our DFT code", "energy_above_hull_meV_per_atom": 164, "magnetic_order": "ferromagnetic"}, "notes_on_the_results": {"notes": ["The remaining notes are on the crystal's structure and ground state.", "Another structure of this formula, one built by analogy with a form of VPO₄, in space group Cmcm, lies 90 meV per atom below the crystal.", "Without a U, the gap in r²SCAN of a compound with moments on an open d shell can be several times too narrow."]}, "run_times": {"this_property": ["Our DFT code, r²SCAN single point with Bader charges (24 atoms, 160 k-points, spin-polarised): 44 s on 16 vCPUs (AMD EPYC)."]}}